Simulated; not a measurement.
{"formula": "Hf2Mo3Si4", "space_group": "P2_1/c", "property": "optical response and colour of a metal", "method": {"name": "r²SCAN", "program": "dft", "known_error": "In our tests on 21 metals, its reflectance near 633 nm missed the measured one by 4 percentage points in the median, but by 19 to 28 in copper, TiN and AuAl₂, and in an earlier test by 38 in VN."}, "notes": ["The spectrum is that of independent particles, without local fields or spin–orbit coupling. The free electrons' damping isn't calculated, but taken as 0.1 eV. The transitions between bands are smeared by 0.1 eV, and their lifetimes, which would smooth peaks and dips, are left out.", "A reflectance is a flat surface's at normal incidence, and the colour is that of its mirror reflection in daylight. They and ε are means over polarisations. The film is free-standing and has that mean ε, and the sunlight is AM1.5G. The sphere is far smaller than the wavelength, and a value for a range is a mean over photon energy.", "The lowest plasmon is taken as the first energy at which ε₁ rises through zero with an ε₂ under 2, or under 5 if that zero is sharp. The strongest peak of energy loss can lie far higher. Over 8 eV ε₁ often grazes zero, so the plasmon can be many eV wide, and another zero could have counted. Its energy hasn't been tested against measurement."], "caution": "The crystal's structure or ground state is in some doubt; see the notes after the results.", "structure": {"cell": {"a": 6.683, "b": 6.708, "c": 6.54, "beta": 109.23}, "sites": [["Hf", "4e", 0.307, 0.1695, 0.4368], ["Mo", "2a", 0, 0, 0], ["Mo", "4e", 0.2594, 0.6638, 0.2498], ["Si", "4e", 0.0007, 0.6314, 0.869], ["Si", "4e", 0.4158, 0.5413, 0.6386]], "relaxed_in": "r²SCAN", "starting_structure": "a calculated one from the Alexandria database"}, "values": {"unscreened_plasma_energy_of_free_electrons_eV": 2.81, "least_unscreened_plasma_energy_over_polarisations_eV": 2.56, "polarisation_of_plasmon_and_onset": "in the direction in which the crystal conducts best", "lowest_plasmon_eV": 20.62, "interband_onset_eV": null, "reflectance_percent": {"450 nm": 47, "550 nm": 49, "633 nm": 54, "650 nm": 54}, "permittivity_at_633_nm": {"ε1": 0.24, "ε2": 21}, "interband_ε2": {"0.5 eV": 81, "0.75 eV": 49, "1 eV": 39, "1.25 eV": 30, "1.5 eV": 27, "2 eV": 20, "3 eV": 14, "5 eV": 11}, "colour_CIELAB": {"L*": 76, "a*": 2, "b*": 3, "C*": 4}, "sunlight_absorbed_by_an_opaque_piece_percent": 44, "daylight_through_a_10_nm_film_percent": 25, "width_of_hyperbolic_range_eV": 0.0, "absorption_of_a_small_sphere_in_water_um2_per_um3": {"400 to 700 nm": 14, "700 to 1350 nm": 5.0}, "mean_interband_ε2_from_800_to_2500_nm": 42}, "ground_state": {"method": "r²SCAN", "program": "dft", "energy_above_hull_meV_per_atom": 14, "magnetic_order": "none"}, "notes_on_the_results": {"notes": ["The free electrons' plasma energy is 2.81 eV (2.9 at 13° from c, 2.9 along b and 2.6 at 32° from a). The plasmon is given for light polarised in the direction in which the crystal conducts best. That polarisation's ε₁ first rises through zero at 1.25 eV, but with an ε₂ of 27 that is too damped to count as a plasmon. The lowest zero that is sharp, or has little loss, is the plasmon at 20.62 eV.", "For light polarised in the direction in which the crystal conducts best, the ε₂ of the transitions between bands is already over 1 at 0.3 eV, the lowest energy that is looked at, so no onset is given. A clear window, in which it stays under 1 just above the plasmon, is looked for only where the plasmon lies under 5 eV.", "At 633 nm, by axis, ε is −3.4 + 22i along b, 0.70 + 23i at 48° from a and 3.4 + 18i at 29° from c. Depending on the polarisation, the reflectance runs from 49 to 58%, a contrast of 9 points.", "The absorption of a small sphere of it in water has no strong, clear peak between 0.5 and 5 eV, but rises to 43 μm² per μm³ by 5 eV. The sphere's plasmon needs ε₁ near −3.5 and a small ε₂.", "From 6.72 eV to 7.55 eV, ε₁ is negative for one polarisation and positive for another, and that is the widest of several such stretches. But to count as hyperbolic it has to be larger in size than ε₂ in both, and no such range is 0.05 eV wide. Within that stretch it comes nearest at 7.20 eV, where ε is −2.2 + 10i nearly perpendicular to the bc plane and 2.3 + 11i at 5° from c.", "The remaining notes are on the crystal's structure and ground state.", "The crystal lies 14 meV per atom above another structure of this formula, one from the Materials Project in space group Pnma."]}, "run_times": {"this_property": ["r²SCAN single point with independent-particle optics (18 atoms, 240 k-points, 120-point k-mesh for the optics, 246 bands, k·p interpolation between the k-points): 1.9 min on 16 vCPUs (Intel Xeon)."]}}